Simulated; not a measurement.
{"step": "Al(Me-amd)(C2H5)2* → Al(Me-amd)(C2H5)* + C2H5*", "abbreviations": {"Me-amd": "N,N'-dimethylacetamidinate, C4H9N2"}, "face": "CoAl(110)", "about": "Part of a network of reactions for the thermal atomic layer deposition of CoAl on itself. The slab was cut from the crystal at rev-vdW-DF2's lattice (a = 2.839 Å), and is 6.2 Å thick, with its lowest 50% of atoms held and Al and Co outermost. It's the face that NiAl and RhAl have lowest in rev-vdW-DF2, and its surface energy is 5% above that of CoAl's own lowest, (210), at the middle of the film's range of chemical potentials. In rev-vdW-DF2's tests of this slab with Cl, CO and an adatom, a finer k-mesh than the energies' moved an energy of adsorption by up to 0.02 eV (0.8%), a wider cell (where the site was the same) by 0.006 eV (0.3%), and more held layers by 0.04 eV (1.9%), where the percentages are of those energies' mean size. The clean slab has no moment in rev-vdW-DF2, but r²SCAN+rVV10 has a magnetic state that is 41 meV an atom lower, which isn't used.", "method": "Plane-wave PAW DFT in our DFT code. rev-vdW-DF2 made the structures and vibrations, from starts that learned potentials proposed, and r²SCAN+rVV10, optB88-vdW and RPBE are single points on those structures. optB88-vdW is close kin to rev-vdW-DF2, so their agreement shows little, and RPBE has no dispersion, so it binds large fragments too weakly. A star marks what is adsorbed. Each fragment is alone in its cell on a clean face, where a film that grows is crowded and rough. Energies are electronic, with no zero-point energy unless they say so. The slab is Al56Co56, with its lowest 56 atoms held, in a cell of 1.60 nm² by 25 Å, with a dipole correction. Its k-mesh is 2×2 shifted for structures and 2×2 shifted for energies, which are extrapolated from a Gaussian smearing of 0.2 eV. Each energy had a search for lower electronic states. rev-vdW-DF2's also tested for a magnet, and the other methods have spin only where it found one. Wavenumbers are with the slab held still, so by the reduced mass the stretch of a bond to one of its atoms is too low, by up to about half where that atom is much the lighter. Reactants and products are each at their lowest found, and apart, from runs that aren't among those timed here. Free molecules and solids were relaxed in rev-vdW-DF2 too, in cells and meshes of their own, and each method has one cutoff for them and the slab. Atoms count as bonded within 1.22 times the sum of their covalent radii plus 0.1 Å, and hollows of different stacking aren't told apart.", "search": "The learned potential PET-MAD began 18 scans and 40 guesses with the bonds half made, and refined the lowest, which it also tried at 24 other places. Another learned potential climbed from 32 copies of the lowest tops. DFT tried 4 of the lowest paths, and a lower one may exist. Moves between sites and conformers are taken to be faster than the step. One calculator jumped between all these structures, which is the likely cause of any warning on its trajectory's energy.", "known_errors": ["Against 15 barriers of small molecules on Ru, Rh, Ir and NiAl, derived from measurements (three are those of functionals that match molecular beams, one of them RPBE), the mean absolute error was 0.41 eV (46% of the mean size) in rev-vdW-DF2, 0.50 (55%) in r²SCAN+rVV10, 0.35 (39%) in optB88-vdW and 0.16 (18%) in RPBE. On average rev-vdW-DF2 put the 7 from the gas 0.56 eV (77%) too low, the 5 splittings on the surface 0.29 eV (31%) too low and the 3 recombinations 0.28 eV (22%) too high. In rev-vdW-DF2, 29 differences between them of over 0.2 eV (0.87 on average) were 58% off, and 86% had the right sign. So rev-vdW-DF2 missed our pass mark (0.2 eV and 25%, with differences under 50% off and 85% right in sign). RPBE met it. Trends between faces are barely tested. No measured case had a halogen, a precursor or a large ligand, or was on Mo or a silicide.", "In all 26 whole reactions that were checked against tabulated enthalpies (of metal halides, carbonyls and RuO₄), all four methods put the way from the gaseous precursor to the film too far uphill, by a mean 1.6 to 1.9 eV a molecule (47% to 57% of the mean size). Their spread doesn't show this error, and how it's shared among the steps is unknown.", "A random 162 steps were searched again on PET-MAD alone, about three times as hard and from another seed. In rev-vdW-DF2 its top was over 0.1 eV lower (about 14% of a typical barrier) in 24, and that much higher in 11. Only 10 of the lower ones were converged saddles that lead to the products, and those were at most 0.5 eV lower.", "As a test of the program alone, VASP made r²SCAN+rVV10 single points on the same structures for 1099 steps of smaller fragments without spin. Its barriers differed from our DFT code's by a mean 0.004 eV (0.6% of their mean size), and by at most 0.03."], "outcome": "The top is a saddle that was converged on DFT's forces, with a negative curvature along its mode. DFT relaxations from its two sides gave the structures before and after it. Those could stop at 0.05 eV/Å, so either may be a shelf and no true minimum.", "top_above_the_reactants_eV": {"rev-vdW-DF2": 0.23, "r²SCAN+rVV10": 0.14, "optB88-vdW": 0.37, "RPBE": 0.55, "range": "0.41 eV, 127% of their mean size (0.23 eV without RPBE)"}, "top_above_the_free_molecule_eV": {"rev-vdW-DF2": -1.69, "r²SCAN+rVV10": -2.05, "optB88-vdW": -1.56, "RPBE": 0.9, "range": "2.95 eV, 190% of their mean size (0.49 eV without RPBE)", "signs": "differ, but only by RPBE's"}, "reaction_energy_eV": {"rev-vdW-DF2": -0.46, "r²SCAN+rVV10": -0.6, "optB88-vdW": -0.35, "RPBE": -0.66, "range": "0.31 eV, 60% of their mean size (0.25 eV without RPBE)", "signs": "agree"}, "rates": {"about": "By transition-state theory, at kT/h over the highest in free energy of the top and the two sides, with no tunnelling, diffusion or count of equivalent paths. Where two fragments meet, a constant is per site, and is to be multiplied by both coverages. The adsorbate's atoms vibrate harmonically on a rigid slab, with imaginary modes and those under 50 cm⁻¹ raised to that, which understates the entropy of what is loosely bound.", "°C": [200, 300, 400], "forward": {"rev-vdW-DF2_zero_point_change_to_the_top_eV": -0.01, "rev-vdW-DF2_prefactor_over_the_top_at_300_°C_per_s": "5.9e+11", "log10_rate_constant_per_s": {"rev-vdW-DF2": [9.3, 9.8, 10.1], "r²SCAN+rVV10": [10.3, 10.6, 10.7], "optB88-vdW": [7.8, 8.5, 9.0], "RPBE": [6.0, 7.0, 7.7], "range": [4.3, 3.6, 3.0], "range_without_RPBE": [2.5, 2.1, 1.7]}}, "backward": {"rev-vdW-DF2_zero_point_change_to_the_top_eV": 0.03, "rev-vdW-DF2_prefactor_over_the_top_at_300_°C_per_s": "7.8e+10", "log10_rate_constant_per_s": {"rev-vdW-DF2": [3.2, 4.5, 5.4], "r²SCAN+rVV10": [2.7, 4.1, 5.0], "optB88-vdW": [2.9, 4.2, 5.2], "RPBE": [-2.2, 0.1, 1.6], "range": [5.4, 4.4, 3.8], "range_without_RPBE": [0.5, 0.4, 0.4]}}, "from_the_gas": {"about": "Of an ideal gas that is trapped at every collision, and then either leaves or takes this step, on 15 sites a nm².", "collisions_per_site_and_s_at_10_Pa": [6200.0, 5600.0, 5200.0], "log10_chance_per_collision": {"rev-vdW-DF2": [0.0, 0.0, 0.0], "r²SCAN+rVV10": [0.0, 0.0, 0.0], "optB88-vdW": [0.0, 0.0, 0.0], "RPBE": [-19.1, -17.4, -16.2], "range": [19.1, 17.4, 16.2], "range_without_RPBE": [0.0, 0.0, 0.0]}}}, "in_rev-vdW-DF2": {"apart": {"Al(Me-amd)(C2H5)2*": "Al to 1 Al and 1 Co; N to 1 Al; N to 1 Co", "Al(Me-amd)(C2H5)*": "Al to 2 Al and 2 Co; N to 1 Co", "C2H5*": "C to 1 Al and 2 Co"}, "along_the_path": {"before": {"eV_against_the_top_on_the_structures_mesh": -0.05, "parting_Al1–C9_Å": 2.29, "bonded": "Al to 1 Al and 2 Co; C to 1 Co (×2); N to 1 Al; N to 1 Al and 1 Co"}, "top": {"eV_against_the_top_on_the_structures_mesh": 0.0, "parting_Al1–C9_Å": 2.93, "bonded": "Al to 2 Al and 1 Co; C to 1 Co (×2); N to 1 Al; N to 1 Al and 1 Co"}, "after": {"eV_against_the_top_on_the_structures_mesh": -0.45, "parting_Al1–C9_Å": 3.96, "bonded": "Al to 2 Al and 1 Co; C to 1 Al and 2 Co; N to 1 Al; C to 1 Co; N to 1 Al and 1 Co"}}, "at_the_top": {"bonds_to_the_slab_Å": {"Al1–Co(s)": [2.28], "Al1–Al(s)": [2.67, 3.1], "C9–Co(s)": [2.1], "N20–Al(s)": [2.1], "C21–Co(s)": [2.1], "N26–Al(s)": [2.0], "N26–Co(s)": [2.02]}, "own_bonds_Å": {"Al1–C2": 1.98, "C2–C5": 1.53, "C9–C12": 1.53, "Al1–N20": 2.02, "C16–N20": 1.48, "N20–C21": 1.45, "C21–C22": 1.51, "C21–N26": 1.39, "N26–C27": 1.47}, "bader_charge_e": -0.49, "bader_charges_e": {"Al1": 2.01, "C2": -0.65, "C5": 0.03, "C9": -0.26, "C12": 0.0, "C16": 0.3, "N20": -1.43, "C21": 0.62, "C22": 0.03, "N26": -1.31, "C27": 0.29}, "work_function_eV": {"clean": 5.01, "with_it": 4.08}, "d_band_centre_of_the_bonded_atoms_when_clean_eV": -0.72, "largest_move_of_a_slab_atom_Å": 0.25, "wavenumbers_cm-1": "44i 42 66 76 90 112 123 134 144 151 169 174 209 221 225 240 245 253 267 275 283 326 335 364 374 406 475 484 527 563 569 586 603 729 864 894 898 928 933 963 988 995 1004 1051 1065 1080 1092 1118 1135 1159 1194 1195 1210 1299 1326 1352 1362 1364 1385 1389 1399 1402 1407 1414 1430 1431 1441 1442 1450 1466 1479 2589 2841 2847 2878 2880 2890 2893 2903 2918 2930 2942 2945 2951 2971 2980 3027 3040 3055 3063", "structure_Å": "Al1 0.00 0.00 1.94; C2 0.04 -0.78 3.77; H3 -0.90 -0.43 4.24; H4 0.85 -0.32 4.36; C5 0.12 -2.31 3.83; H6 0.08 -2.68 4.86; H7 -0.71 -2.78 3.27; H8 1.06 -2.68 3.38; C9 2.80 0.84 2.03; H10 1.88 1.06 2.61; H11 3.42 1.73 2.22; C12 3.46 -0.36 2.75; H13 2.89 -1.29 2.62; H14 4.47 -0.58 2.38; H15 3.54 -0.16 3.83; C16 0.23 2.96 2.69; H17 1.29 2.78 2.53; H18 0.02 3.97 2.27; H19 0.03 2.98 3.77; N20 -0.58 1.93 2.01; C21 -1.99 2.27 1.98; C22 -2.49 3.21 3.05; H23 -2.45 2.73 4.04; H24 -3.51 3.54 2.85; H25 -1.88 4.12 3.10; N26 -2.83 1.26 1.54; C27 -4.08 1.02 2.26; H28 -3.90 0.31 3.09; H29 -4.55 1.93 2.67; H30 -4.85 0.49 1.62; Al(s) -0.19 1.77 -0.05; Al(s) -2.44 0.00 0.03; Co(s) -0.20 -0.77 -0.20; Co(s) 2.17 0.89 0.03; Co(s) -2.66 2.57 0.02"}}, "notes": ["Whatever has over nine atoms other than H is in a wider cell than the rest. Each energy is taken against its own cell's clean slab.", "In RPBE the reactant lies above the free molecule at this structure, so that method's rates here mean little.", "No barrier was sought between the gas and its adsorbed state."], "run_times": ["a search for a fragment's poses with the learned potential PET-MAD (142 atoms): 2,602 s on 16 vCPUs (Intel Xeon).", "a search for a step's saddles with the learned potential PET-MAD (142 atoms): 1,746 s on 16 vCPUs (AMD EPYC).", "rev-vdW-DF2 search for a saddle and its ends in our DFT code, with the learned potential PET-MAD choosing the steps, 2 runs (142 atoms): 619 to 1,394 s each on 16 vCPUs (AMD EPYC, Intel Xeon).", "rev-vdW-DF2 relaxation of a slab in our DFT code (112 atoms): 90 s on 16 vCPUs (AMD EPYC).", "rev-vdW-DF2 single point on a slab in our DFT code, with a search for lower electronic states, 3 runs (112 to 142 atoms): 39 to 1,144 s each on 16 vCPUs (AMD EPYC, Intel Xeon).", "r²SCAN+rVV10 single point on a slab in our DFT code, with a search for lower electronic states, 2 runs (112 to 142 atoms): 172 to 229 s each on 16 vCPUs (AMD EPYC).", "optB88-vdW single point on a slab in our DFT code, with a search for lower electronic states, 2 runs (112 to 142 atoms): 52 to 59 s each on 16 vCPUs (AMD EPYC).", "RPBE single point on a slab in our DFT code, with a search for lower electronic states, 2 runs (112 to 142 atoms): 37 to 45 s each on 16 vCPUs (AMD EPYC).", "searches for saddles and their ends with a learned potential, and not DFT (142 atoms): 28 s on one shared H100.", "rev-vdW-DF2 force constants of an adsorbate by finite differences in our DFT code, 5 runs (142 atoms): 780 to 2,809 s each on 16 vCPUs (AMD EPYC, Intel Xeon)."]}